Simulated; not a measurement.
{"formula": "Y6C2AsS3", "space_group": "C2/m", "property": "relaxed structure and formation energy", "method": {"name": "r²SCAN", "program": "dft", "known_error": "On compounds other than oxides and halides in our tests, it missed measured formation enthalpies by 0.06 eV per atom and volumes by 1.6% on average. Its competing phases and elements may have used any of our builds. Put on one zero, their energies agreed within 0.13 meV per atom in nine of ten, but about one magnetic run in fifty ended in another state."}, "notes": ["A learned potential took the relaxation's first steps, and DFT finished it. No distortion of lower symmetry was looked for, except any that an order of spins or orbitals brings, so the crystal may be unstable against one.", "The hull is built from a list of measured and predicted phases of these elements, in the same method. Most of those were relaxed by a learned potential and then loosely by DFT, which in a few left the potential's cell as it was.", "In our tests the cohesive energies of 22 transition metals missed by 0.4 eV per atom on average, and a compound carries its elements' errors in proportion.", "The states at the Fermi level are averaged over about 0.1 eV.", "A label such as Y1 counts that element's sites, in the structure's order.", "Our list of phases has no other structure of this formula, so none was compared."], "values": {"formation_energy_eV_per_atom": -1.699, "energy_above_hull_meV_per_atom": 34, "cohesive_energy_eV_per_atom": 6.01, "band_gap_eV": 0.0, "states_at_fermi_level_per_eV_per_atom": 0.17, "unenhanced_sommerfeld_coefficient_mJ_per_K2_per_mol_of_atoms": 0.39, "density_g_per_cm3": 4.94, "volume_Å3_per_atom": 20.4, "magnetic_order": "none", "dimensions_of_bonding": 3, "is_polar": false, "nearest_neighbours_Å": {"Y–C": 2.52, "Y–S": 2.73, "Y–As": 2.76}, "neighbours": {"Y1": "2 C at 2.57 Å, 3 S (1 at 2.73 and 2 at 2.92 Å), 1 As at 2.81 Å and 5 Y (1 at 3.47, 2 at 3.63 and 2 at 3.66 Å) [YC₂S₃As octahedron, angles 82 to 96°]", "Y2": "3 C (1 at 2.52 and 2 at 2.59 Å), 3 S (2 at 2.89 and 1 at 2.90 Å) and 7 Y at 3.46 to 3.68 Å [YC₃S₃ octahedron, angles 82 to 95°]", "Y3": "1 C at 2.52 Å, 3 S (2 at 2.73 and 1 at 2.94 Å), 2 As at 2.76 Å and 4 Y (2 at 3.63 and 2 at 3.68 Å) [YCS₃As₂ octahedron, angles 85 to 96°]", "C": "6 Y (2 at 2.52, 2 at 2.57 and 2 at 2.59 Å)", "As": "6 Y (4 at 2.76 and 2 at 2.81 Å)", "S1": "6 Y (4 at 2.73 and 2 at 2.90 Å)", "S2": "6 Y at 2.73 to 2.94 Å"}, "lowest_mixture_of_other_formulas": [{"formula": "Y2CS", "space_group": "R-3m", "share_of_atoms": 0.4, "formation_energy_eV_per_atom": -1.54, "structure_is_from": "Alexandria"}, {"formula": "Y3CS2", "space_group": "C2/m", "share_of_atoms": 0.4, "formation_energy_eV_per_atom": -1.829, "structure_is_by_analogy": true}, {"formula": "Y6As5S", "space_group": "C2/m", "share_of_atoms": 0.2, "formation_energy_eV_per_atom": -1.928, "structure_is_from": "Alexandria"}], "energy_above_that_mixture_meV_per_atom": 34}, "structure": {"cell": {"a": 16.885, "b": 3.82, "c": 7.826, "beta": 104.04}, "sites": [["Y", "4i", 0.1707, 0, 0.118], ["Y", "4i", 0.1767, 0, 0.564], ["Y", "4i", 0.4843, 0, 0.7386], ["C", "4i", 0.3305, 0, 0.6621], ["As", "2a", 0, 0, 0], ["S", "2c", 0, 0, 0.5], ["S", "4i", 0.3365, 0, 0.1675]], "relaxed_in": "r²SCAN", "before_relaxation": {"source": "a calculated one from the Alexandria database", "space_group": "C2/m", "cell": {"a": 16.91, "b": 3.824, "c": 7.848, "beta": 103.92}, "sites": [["Y", "4i", 0.1712, 0, 0.1187], ["Y", "4i", 0.1765, 0, 0.5644], ["Y", "4i", 0.4841, 0, 0.7378], ["C", "4i", 0.3304, 0, 0.6619], ["As", "2a", 0, 0, 0], ["S", "2c", 0, 0, 0.5], ["S", "4i", 0.3368, 0, 0.1675]]}}, "notes_on_the_results": {"notes": ["Through its 2 C, 1 As and 3 S, Y1 shares edges with 12 Y, and corners with 6 Y (Y–C/As/S–Y 173 to 180°). Through its 3 C and 3 S, Y2 shares edges with 12 Y, and corners with 6 Y (Y–C/S–Y 173 to 180°). Through its 1 C, 2 As and 3 S, Y3 shares edges with 12 Y, and corners with 6 Y (Y–C/S/As–Y 174 to 180°).", "The formation energy is relative to hcp Y (ferromagnetic in r²SCAN, unlike the real metal; the moments lower that metal by about 40 meV per Y atom), graphite, black As (not its usual form) and orthorhombic S₈.", "No lower state came from starting with parallel spins."]}, "run_times": {"relaxation_and_ground_state": ["The learned potential PET-MAD, first guess at the structure, which DFT may not use (12 atoms): 12 s on 4 vCPUs (AMD EPYC).", "r²SCAN single point, 2 runs (12 atoms): 12 s (135 k-points, light settings) and 16 s (36 k-points, spin-polarised) on 4 vCPUs (AMD EPYC).", "r²SCAN single point, 3 runs (12 atoms): from 8 s (135 k-points, spin-polarised, light settings) to 14 s (392 k-points) on 16 vCPUs, summing to 30 s.", "r²SCAN relaxation (12 atoms, 160 k-points, 5 steps): 13 s on 16 vCPUs (AMD EPYC).", "r²SCAN single point with band energies (12 atoms, 200 k-points, bands at 282 k-points): 13 s on 16 vCPUs (AMD EPYC).", "Together these used 18 vCPU-minutes."]}}